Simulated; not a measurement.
{"formula": "Pd2Ag4Au5", "space_group": "C2/m", "property": "plasma frequency and Fermi velocity", "method": {"name": "r²SCAN", "program": "The DFT code and BoltzTraP2 26.3.1", "known_error": "In our tests on 28 metals, its plasma frequencies missed the measured ones by 13% in the median and were mostly too high, most of all in the magnets Fe and FeSn, at 1.7 and 2.6 times the measured."}, "notes": ["BoltzTraP2 interpolated the bands from 2321 irreducible k-points. The sums over the Fermi surface are at 300 K, without spin–orbit coupling. The plasma frequency is Drude's, unscreened. All electrons are taken to have one mean free path λ, which isn't calculated. Correlations that make electrons heavier are left out."], "structure": {"cell": {"a": 18.387, "b": 2.833, "c": 7.335, "beta": 92.54}, "sites": [["Pd", "4i", 0.0555, 0, 0.3728], ["Ag", "4i", 0.2657, 0, 0.174], ["Ag", "4i", 0.4244, 0, 0.2852], ["Au", "2a", 0, 0, 0], ["Au", "4i", 0.3157, 0, 0.5421], ["Au", "4i", 0.3696, 0, 0.9103]], "relaxed_in": "r²SCAN", "starting_structure": "a calculated one from the Alexandria database"}, "values": {"plasma_frequency_eV": 6.4, "rms_fermi_velocity_1e5_m_per_s": 9.7, "resistivity_times_mean_free_path_1e-16_ohm_m2": 11.9, "lowest_plasma_frequency_eV": 5.23, "highest_plasma_frequency_eV": 7.62, "resistivity_times_mean_free_path_along_best_axis_1e-16_ohm_m2": 8.17, "resistivity_times_mean_free_path_along_worst_axis_1e-16_ohm_m2": 18.3}, "ground_state": {"method": "r²SCAN", "program": "dft", "energy_above_hull_meV_per_atom": 65, "magnetic_order": "none"}, "notes_on_the_results": {"notes": ["The plasma frequency is 7.62 eV along b, 6.12 at 18° from the normal to the bc plane and 5.23 at 18° from c, with a root mean square of 6.40. On their own k-mesh, these sums have 0.29 states per eV and atom at the Fermi level.", "The resistivity times λ is 8.17 × 10⁻¹⁶ Ω m² along b, 13.5 at 15° from the normal to the bc plane and 18.3 at 15° from c, with a harmonic mean of 11.9."]}, "run_times": {"this_property": ["r²SCAN single point with band energies, 11 runs (11 atoms, 270 k-points): from 17 s (bands at 320 k-points) to 48 s (bands at 580 k-points) on 16 vCPUs, summing to 6.2 min.", "BoltzTraP2, band interpolation and Boltzmann transport, 4 runs (11 atoms, 10 bands): from 15 s (111 irreducible k-points) to 42 s (2,321 irreducible k-points) on 4 vCPUs (AMD EPYC), summing to 1.8 min.", "Together these used 1.8 vCPU-hours."]}}